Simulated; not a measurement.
{"formula": "SmSnF7", "space_group": "P2_1/c", "property": "Mössbauer parameters", "of": {"nucleus": "119Sn"}, "method": {"name": "r²SCAN", "program": "our DFT code", "known_error": "In our tests its isomer shifts missed 27 measured ones by 0.12 mm/s on average, and its splittings were typically a quarter off, and too large for tin(II)."}, "notes": ["The parameters are for atoms at rest. Velocities are for the γ ray of 23.87 keV. The splitting has the sign of eQVzz, for the excited level's tabulated quadrupole moment Q of −132 mb (Stone, IAEA, INDC(NDS)-0833, 2021).", "The isomer shift is against CaSnO₃ or SnO₂, from the density at the nucleus by a straight line that is fitted to the measured shifts of 27 sites. How well it ranks similar crystals hasn't been tested. Any hyperfine field from the 4f moments of Sm is left out.", "Spin–orbit coupling is left out, which can move the gradients at and beside Sn. In our tests it moved some heavy elements' by next to nothing, and Bi's in Bi₂Se₃ by over half.", "The remaining notes are on the crystal's structure and ground state.", "Sm is calculated as trivalent, with its 4f electrons held in the core, so their moment and levels are left out. Its PAW file is pslibrary's, regenerated with an added f projector that was set by agreement with VASP.", "Sm's empty 4f level may really lie below the conduction band, and narrow the gap.", "The gap in r²SCAN is usually too narrow, unless a real 4f level lies inside it.", "The ground state's values with spin–orbit coupling are our DFT code's without it, plus the changes that VASP finds in r²SCAN, since our DFT code can't add it with our PAW files that hold 4f electrons in the core."], "caution": "The crystal's structure or ground state is in some doubt; see the notes after the results.", "structure": {"cell": {"a": 9.046, "b": 5.63, "c": 12.172, "beta": 117.96}, "sites": [["Sm", "4e", 0.1877, 0.2413, 0.265], ["Sn", "4e", 0.2726, 0.7445, 0.0425], ["F", "4e", 0.027, 0.7394, 0.9464], ["F", "4e", 0.035, 0.5935, 0.7316], ["F", "4e", 0.2572, 0.5483, 0.1713], ["F", "4e", 0.2708, 0.0255, 0.1382], ["F", "4e", 0.2814, 0.0487, 0.4563], ["F", "4e", 0.2893, 0.5515, 0.4175], ["F", "4e", 0.4822, 0.231, 0.3611]], "relaxed_in": "r²SCAN", "starting_structure": "a calculated one from the Materials Project"}, "values": {"sites": {"Sn": {"isomer_shift_mm_per_s": -0.38, "quadrupole_splitting_mm_per_s": 0.11, "Vzz_1e21_V_per_m2": -1.28, "asymmetry": 0.32, "Vzz_axis": "at 13° to its shortest bond (to F)"}}}, "ground_state": {"method": "r²SCAN", "program": "our DFT code", "energy_above_hull_meV_per_atom": 0, "magnetic_order_without_4f_moments": "none"}, "notes_on_the_results": {"notes": ["By Löwdin's projections, Sn's valence shell holds 0.70 s and 1.18 p electrons, of which the p orbital along the axis of Vzz holds 0.40 electrons, and the two across it 0.39 each on average. These counts move charge from anions to cations, so they compare only between sites with like neighbours, and to about 0.03 electron. In our tests an imbalance of under 0.2 electron followed the gradient poorly. In a few test crystals an s electron was worth about +3.6 mm/s of shift, and a p electron −0.4.", "The remaining notes are on the crystal's structure and ground state.", "Learned potentials relaxed some other structures of this formula and put them higher, and DFT didn't calculate them, so one may still be lower."]}, "run_times": {"this_property": ["Our DFT code, r²SCAN single point with electric field gradients (36 atoms, 72 k-points): 20 s on 16 vCPUs (AMD EPYC).", "Our DFT code, r²SCAN single point (36 atoms, 72 k-points): 26 s on 16 vCPUs (AMD EPYC).", "Together these used 12 vCPU-minutes."]}}